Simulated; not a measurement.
{"material": "amorphous Zr₀.₆Hf₀.₄O₂ on GaN", "family": "amorphous insulators on GaN and silicon carbide", "design": {"channel": "GaN", "host": "Zr", "guest": "Hf", "share": 0.4, "nitrogen": 0}, "what": "one periodic stack of amorphous Zr₀.₆Hf₀.₄O₂ and GaN(0001), with two interfaces", "formula": "Ga120Hf14Zr21H18N120O79", "method": "Quenched from the melt with the learned potential PET-MAD, and partly relaxed in r²SCAN with the channel's inner planes held. The barriers use this stack's line-up, HSE06 edges for the channel, and dielectric-dependent PBE0 edges for the vibrating glass. The channel is two mirrored halves, whose backs are capped with hydrogen and face each other across a gap.", "check_against_measurements": {"summary": "Barriers for holes were compared with 18 photoemission values from three groups, mostly of simple oxides on GaN. A change of insulator within one group's values was 0.63 eV off, against 1.03 eV for predicting no change, but among the metal oxides alone it was hardly better than predicting no change. Barriers for electrons failed the same check (1.6 eV off, no better than no change), and oxynitrides, the interface's own dipole and the other properties are unchecked.", "properties": {"barrier for holes": {"bar": "missed, with an error in a change of 0.63 eV, where 0.5 was allowed and predicting no change gives 1.03", "least_change_taken_as_resolved": "0.65 eV"}}, "failed": {"barrier for electrons": "an error in a change of 1.63 eV, against a bar of 0.50 and 1.60 for predicting no change"}}, "known_limit": "Against 12 measured cases on GaN and SiC, ten of this method's conduction edges were within about 0.8 eV, as often high as low. MgO's was about 3 eV too low, and that of an oxide of Al and Ti 1.5 eV too high. So a change in the barrier for electrons between insulators was no better than predicting none.", "caveats": ["By our own rule, a cell is partly crystallised if its cations' strongest Bragg peak is over half a perfect crystal's. Glassy ones have 0.15 to 0.4 of it, and some lie between.", "The hybrid's gaps of these glasses can miss those of real films by about 2 eV either way. Silica's is 9.9 eV against a measured 8.9 (Afanas'ev and Stesmans, 2000), and MgO's barriers on GaN are 2.3 eV for holes and 0.1 for electrons, against a measured 1.2 and 2.8 (Supardan and colleagues, 2019)."], "against_photoemission": "This very pair wasn't compared. In the check's ZrO₂ on GaN, the insulator's conduction edge over the channel's valence edge is 0.32 eV below one group's measured value, and the barrier for holes is 0.75 eV above one group's measured value. This design may miss by another amount.", "quench_ps": 13.8, "partly_crystallised": false, "strongest_bragg_peak_of_the_cations": 0.335, "barriers_ev": {"electrons": 1.331, "holes": 1.147}, "r2scan_gap_at_one_k_point_ev": 2.421, "largest_force_left_ev_angstrom": 0.11, "structure_from_learned_potential": {"lattice_angstrom": [[9.567, 5.524, 0.0], [-9.567, 5.524, 0.0], [0.0, 0.0, 44.817]], "sites_fractional": [["Ga", 0.0021, 0.4993, 0.624], ["Ga", 0.1588, 0.8323, 0.626], ["Ga", 0.9959, 0.9992, 0.6265], ["Ga", 0.1643, 0.3314, 0.6247], ["Ga", 0.3293, 0.6677, 0.6258], ["Ga", 0.3286, 0.1597, 0.6271], ["Ga", 0.4943, 0.4978, 0.6255], ["Ga", 0.6633, 0.8304, 0.6267], ["Ga", 0.4931, 0.9949, 0.6267], ["Ga", 0.6624, 0.332, 0.6258], ["Ga", 0.83, 0.6646, 0.6259], ["Ga", 0.8286, 0.1648, 0.6254], ["N", 0.1646, 0.6695, 0.6113], ["N", 0.3277, 0.9964, 0.6113], ["N", 0.1645, 0.1636, 0.612], ["N", 0.3296, 0.4995, 0.6112], ["N", 0.499, 0.8314, 0.6121], ["N", 0.4937, 0.3297, 0.6128], ["N", 0.6627, 0.6638, 0.6119], ["N", 0.8288, 0.9977, 0.6121], ["N", 0.6605, 0.163, 0.612], ["N", 0.8319, 0.4994, 0.6116], ["N", 0.9929, 0.8327, 0.6115], ["N", 0.9971, 0.328, 0.6108], ["Ga", 0.1669, 0.6677, 0.5679], ["Ga", 0.3327, 0.9996, 0.5682], ["Ga", 0.1667, 0.1659, 0.5684], ["Ga", 0.333, 0.5001, 0.5679], ["Ga", 0.5002, 0.8333, 0.5685], ["Ga", 0.4988, 0.3325, 0.5686], ["Ga", 0.6665, 0.6667, 0.5683], ["Ga", 0.8329, 0.9996, 0.5684], ["Ga", 0.6656, 0.1658, 0.5684], ["Ga", 0.8331, 0.5002, 0.5681], ["Ga", 0.9992, 0.8334, 0.5682], ["Ga", 0.9997, 0.3322, 0.5676], ["N", 0.0, 0.5, 0.5538], ["N", 0.1667, 0.8333, 0.5538], ["N", 0.0, 0.0, 0.5538], ["N", 0.1667, 0.3333, 0.5538], ["N", 0.3333, 0.6667, 0.5538], ["N", 0.3333, 0.1667, 0.5538], ["N", 0.5, 0.5, 0.5538], ["N", 0.6667, 0.8333, 0.5538], ["N", 0.5, 0.0, 0.5538], ["N", 0.6667, 0.3333, 0.5538], ["N", 0.8333, 0.6667, 0.5538], ["N", 0.8333, 0.1667, 0.5538], ["Ga", 0.0, 0.5, 0.5101], ["Ga", 0.1667, 0.8333, 0.5101], ["Ga", 0.0, 0.0, 0.5101], ["Ga", 0.1667, 0.3333, 0.5101], ["Ga", 0.3333, 0.6667, 0.5101], ["Ga", 0.3333, 0.1667, 0.5101], ["Ga", 0.5, 0.5, 0.5101], ["Ga", 0.6667, 0.8333, 0.5101], ["Ga", 0.5, 0.0, 0.5101], ["Ga", 0.6667, 0.3333, 0.5101], ["Ga", 0.8333, 0.6667, 0.5101], ["Ga", 0.8333, 0.1667, 0.5101], ["N", 0.1667, 0.6667, 0.4959], ["N", 0.3333, 1.0, 0.4959], ["N", 0.1667, 0.1667, 0.4959], ["N", 0.3333, 0.5, 0.4959], ["N", 0.5, 0.8333, 0.4959], ["N", 0.5, 0.3333, 0.4959], ["N", 0.6667, 0.6667, 0.4959], ["N", 0.8333, 1.0, 0.4959], ["N", 0.6667, 0.1667, 0.4959], ["N", 0.8333, 0.5, 0.4959], ["N", 0.0, 0.8333, 0.4959], ["N", 1.0, 0.3333, 0.4959], ["Ga", 0.1667, 0.6667, 0.4522], ["Ga", 0.3333, 1.0, 0.4522], ["Ga", 0.1667, 0.1667, 0.4522], ["Ga", 0.3333, 0.5, 0.4522], ["Ga", 0.5, 0.8333, 0.4522], ["Ga", 0.5, 0.3333, 0.4522], ["Ga", 0.6667, 0.6667, 0.4522], ["Ga", 0.8333, 1.0, 0.4522], ["Ga", 0.6667, 0.1667, 0.4522], ["Ga", 0.8333, 0.5, 0.4522], ["Ga", 0.0, 0.8333, 0.4522], ["Ga", 1.0, 0.3333, 0.4522], ["N", 0.0, 0.5, 0.4379], ["N", 0.1667, 0.8333, 0.4379], ["N", 0.0, 0.0, 0.4379], ["N", 0.1667, 0.3333, 0.4379], ["N", 0.3333, 0.6667, 0.4379], ["N", 0.3333, 0.1667, 0.4379], ["N", 0.5, 0.5, 0.4379], ["N", 0.6667, 0.8333, 0.4379], ["N", 0.5, 0.0, 0.4379], ["N", 0.6667, 0.3333, 0.4379], ["N", 0.8333, 0.6667, 0.4379], ["N", 0.8333, 0.1667, 0.4379], ["Ga", 0.0, 0.5, 0.3942], ["Ga", 0.1667, 0.8333, 0.3942], ["Ga", 0.0, 0.0, 0.3942], ["Ga", 0.1667, 0.3333, 0.3942], ["Ga", 0.3333, 0.6667, 0.3942], ["Ga", 0.3333, 0.1667, 0.3942], ["Ga", 0.5, 0.5, 0.3942], ["Ga", 0.6667, 0.8333, 0.3942], ["Ga", 0.5, 0.0, 0.3942], ["Ga", 0.6667, 0.3333, 0.3942], ["Ga", 0.8333, 0.6667, 0.3942], ["Ga", 0.8333, 0.1667, 0.3942], ["N", 0.1667, 0.6667, 0.38], ["N", 0.3333, 1.0, 0.38], ["N", 0.1667, 0.1667, 0.38], ["N", 0.3333, 0.5, 0.38], ["N", 0.5, 0.8333, 0.38], ["N", 0.5, 0.3333, 0.38], ["N", 0.6667, 0.6667, 0.38], ["N", 0.8333, 1.0, 0.38], ["N", 0.6667, 0.1667, 0.38], ["N", 0.8333, 0.5, 0.38], ["N", 0.0, 0.8333, 0.38], ["N", 1.0, 0.3333, 0.38], ["H", 0.3333, 1.0, 0.3572], ["H", 0.1667, 0.1667, 0.3572], ["H", 0.3333, 0.5, 0.3572], ["H", 0.5, 0.8333, 0.3572], ["H", 0.6667, 0.6667, 0.3572], ["H", 0.6667, 0.1667, 0.3572], ["H", 0.8333, 0.5, 0.3572], ["H", 0.0, 0.8333, 0.3572], ["H", 1.0, 0.3333, 0.3572], ["Ga", 0.0017, 0.5002, 0.9999], ["Ga", 0.1632, 0.8363, 0.0016], ["Ga", 0.9962, 0.9989, 0.9997], ["Ga", 0.1681, 0.3345, 0.0019], ["Ga", 0.3339, 0.6674, 0.0012], ["Ga", 0.3338, 0.1719, 0.999], ["Ga", 0.5018, 0.5032, 0.0013], ["Ga", 0.6645, 0.8346, 0.0013], ["Ga", 0.4986, 0.001, 0.0004], ["Ga", 0.6669, 0.3345, 0.9985], ["Ga", 0.8337, 0.6676, 0.9984], ["Ga", 0.8364, 0.1689, 0.9998], ["N", 0.1644, 0.6684, 0.0143], ["N", 0.3317, 0.0037, 0.0143], ["N", 0.1647, 0.1644, 0.0139], ["N", 0.3338, 0.502, 0.0155], ["N", 0.4985, 0.8358, 0.0153], ["N", 0.5025, 0.3349, 0.0143], ["N", 0.6702, 0.6696, 0.0141], ["N", 0.8337, 0.0027, 0.0149], ["N", 0.668, 0.1683, 0.0131], ["N", 0.8331, 0.5003, 0.0132], ["N", 0.9963, 0.8332, 0.0145], ["N", 0.0008, 0.3348, 0.0148], ["Ga", 0.1662, 0.6666, 0.0579], ["Ga", 0.3333, 0.0009, 0.0578], ["Ga", 0.1665, 0.1657, 0.0577], ["Ga", 0.3336, 0.5005, 0.0585], ["Ga", 0.4999, 0.8338, 0.0583], ["Ga", 0.5006, 0.3332, 0.0577], ["Ga", 0.6678, 0.6672, 0.0577], ["Ga", 0.8338, 0.0007, 0.058], ["Ga", 0.6672, 0.1672, 0.0573], ["Ga", 0.8331, 0.5001, 0.0572], ["Ga", 0.999, 0.8331, 0.0579], ["Ga", 0.9999, 0.3335, 0.0581], ["N", 0.0, 0.5, 0.0722], ["N", 0.1667, 0.8333, 0.0722], ["N", 0.0, 0.0, 0.0722], ["N", 0.1667, 0.3333, 0.0722], ["N", 0.3333, 0.6667, 0.0722], ["N", 0.3333, 0.1667, 0.0722], ["N", 0.5, 0.5, 0.0722], ["N", 0.6667, 0.8333, 0.0722], ["N", 0.5, 0.0, 0.0722], ["N", 0.6667, 0.3333, 0.0722], ["N", 0.8333, 0.6667, 0.0722], ["N", 0.8333, 0.1667, 0.0722], ["Ga", 0.0, 0.5, 0.1159], ["Ga", 0.1667, 0.8333, 0.1159], ["Ga", 0.0, 0.0, 0.1159], ["Ga", 0.1667, 0.3333, 0.1159], ["Ga", 0.3333, 0.6667, 0.1159], ["Ga", 0.3333, 0.1667, 0.1159], ["Ga", 0.5, 0.5, 0.1159], ["Ga", 0.6667, 0.8333, 0.1159], ["Ga", 0.5, 0.0, 0.1159], ["Ga", 0.6667, 0.3333, 0.1159], ["Ga", 0.8333, 0.6667, 0.1159], ["Ga", 0.8333, 0.1667, 0.1159], ["N", 0.1667, 0.6667, 0.1302], ["N", 0.3333, 1.0, 0.1302], ["N", 0.1667, 0.1667, 0.1302], ["N", 0.3333, 0.5, 0.1302], ["N", 0.5, 0.8333, 0.1302], ["N", 0.5, 0.3333, 0.1302], ["N", 0.6667, 0.6667, 0.1302], ["N", 0.8333, 1.0, 0.1302], ["N", 0.6667, 0.1667, 0.1302], ["N", 0.8333, 0.5, 0.1302], ["N", 0.0, 0.8333, 0.1302], ["N", 1.0, 0.3333, 0.1302], ["Ga", 0.1667, 0.6667, 0.1739], ["Ga", 0.3333, 1.0, 0.1739], ["Ga", 0.1667, 0.1667, 0.1739], ["Ga", 0.3333, 0.5, 0.1739], ["Ga", 0.5, 0.8333, 0.1739], ["Ga", 0.5, 0.3333, 0.1739], ["Ga", 0.6667, 0.6667, 0.1739], ["Ga", 0.8333, 1.0, 0.1739], ["Ga", 0.6667, 0.1667, 0.1739], ["Ga", 0.8333, 0.5, 0.1739], ["Ga", 0.0, 0.8333, 0.1739], ["Ga", 1.0, 0.3333, 0.1739], ["N", 0.0, 0.5, 0.1881], ["N", 0.1667, 0.8333, 0.1881], ["N", 0.0, 0.0, 0.1881], ["N", 0.1667, 0.3333, 0.1881], ["N", 0.3333, 0.6667, 0.1881], ["N", 0.3333, 0.1667, 0.1881], ["N", 0.5, 0.5, 0.1881], ["N", 0.6667, 0.8333, 0.1881], ["N", 0.5, 0.0, 0.1881], ["N", 0.6667, 0.3333, 0.1881], ["N", 0.8333, 0.6667, 0.1881], ["N", 0.8333, 0.1667, 0.1881], ["Ga", 0.0, 0.5, 0.2318], ["Ga", 0.1667, 0.8333, 0.2318], ["Ga", 0.0, 0.0, 0.2318], ["Ga", 0.1667, 0.3333, 0.2318], ["Ga", 0.3333, 0.6667, 0.2318], ["Ga", 0.3333, 0.1667, 0.2318], ["Ga", 0.5, 0.5, 0.2318], ["Ga", 0.6667, 0.8333, 0.2318], ["Ga", 0.5, 0.0, 0.2318], ["Ga", 0.6667, 0.3333, 0.2318], ["Ga", 0.8333, 0.6667, 0.2318], ["Ga", 0.8333, 0.1667, 0.2318], ["N", 0.1667, 0.6667, 0.2461], ["N", 0.3333, 1.0, 0.2461], ["N", 0.1667, 0.1667, 0.2461], ["N", 0.3333, 0.5, 0.2461], ["N", 0.5, 0.8333, 0.2461], ["N", 0.5, 0.3333, 0.2461], ["N", 0.6667, 0.6667, 0.2461], ["N", 0.8333, 1.0, 0.2461], ["N", 0.6667, 0.1667, 0.2461], ["N", 0.8333, 0.5, 0.2461], ["N", 0.0, 0.8333, 0.2461], ["N", 1.0, 0.3333, 0.2461], ["H", 0.3333, 1.0, 0.2688], ["H", 0.1667, 0.1667, 0.2688], ["H", 0.3333, 0.5, 0.2688], ["H", 0.5, 0.8333, 0.2688], ["H", 0.6667, 0.6667, 0.2688], ["H", 0.6667, 0.1667, 0.2688], ["H", 0.8333, 0.5, 0.2688], ["H", 0.0, 0.8333, 0.2688], ["H", 1.0, 0.3333, 0.2688], ["O", 0.4954, 0.5116, 0.9612], ["Zr", 0.4757, 0.3667, 0.7523], ["Zr", 0.7676, 0.0868, 0.8172], ["O", 0.992, 0.4767, 0.9584], ["Zr", 0.0243, 0.4838, 0.8154], ["O", 0.1451, 0.0041, 0.7212], ["Hf", 0.0015, 0.8437, 0.9296], ["O", 0.3984, 0.7005, 0.8038], ["O", 0.9953, 0.0248, 0.668], ["O", 0.2141, 0.4401, 0.9081], ["O", 0.6952, 0.8746, 0.8222], ["O", 0.3392, 0.3114, 0.7195], ["O", 0.8948, 0.3723, 0.905], ["Hf", 0.6557, 0.6569, 0.6926], ["Zr", 0.7618, 0.3159, 0.8672], ["O", 0.8464, 0.8631, 0.9046], ["O", 0.0043, 0.178, 0.7173], ["O", 0.8203, 0.3015, 0.7305], ["Hf", 0.3532, 0.3927, 0.9346], ["O", 0.1453, 0.4138, 0.7979], ["O", 0.3097, 0.7464, 0.8973], ["Zr", 0.3662, 0.8679, 0.8037], ["O", 0.0221, 0.6832, 0.9087], ["Hf", 0.4905, 0.1781, 0.932], ["O", 0.8867, 0.2865, 0.8365], ["O", 0.9317, 0.5306, 0.8539], ["O", 0.6957, 0.007, 0.7257], ["O", 0.8654, 0.1742, 0.9582], ["O", 0.6067, 0.7604, 0.7684], ["Zr", 0.4946, 0.9672, 0.8784], ["O", 0.8473, 0.1894, 0.7785], ["O", 0.001, 0.1616, 0.9088], ["Zr", 0.5471, 0.4497, 0.8763], ["O", 0.1468, 0.6947, 0.8058], ["O", 0.4748, 0.5523, 0.9013], ["O", 0.4037, 0.4863, 0.8417], ["O", 0.0205, 0.5018, 0.7618], ["O", 0.3043, 0.1252, 0.669], ["O", 0.6651, 0.5484, 0.7345], ["Hf", 0.3338, 0.5905, 0.8769], ["O", 0.4284, 0.4896, 0.7802], ["O", 0.01, 0.4719, 0.6637], ["Hf", 0.817, 0.4773, 0.7516], ["O", 0.8804, 0.033, 0.8536], ["O", 0.9916, 0.7828, 0.8463], ["O", 0.6617, 0.955, 0.9003], ["O", 0.3291, 0.6897, 0.9611], ["O", 0.6791, 0.6567, 0.8549], ["O", 0.716, 0.4756, 0.8989], ["Zr", 0.8203, 0.0137, 0.6942], ["O", 0.5677, 0.0195, 0.7899], ["Zr", 0.8191, 0.6074, 0.8318], ["Zr", 0.1166, 0.7244, 0.8664], ["Zr", 0.7934, 0.776, 0.7613], ["O", 0.1199, 0.9675, 0.8967], ["Zr", 0.5566, 0.6701, 0.8152], ["O", 0.9677, 0.9684, 0.9584], ["O", 0.652, 0.398, 0.8445], ["O", 0.1558, 0.8491, 0.9592], ["O", 0.4469, 0.9616, 0.6659], ["O", 0.8341, 0.825, 0.715], ["O", 0.1773, 0.3393, 0.9608], ["O", 0.8578, 0.6623, 0.9565], ["Hf", 0.0562, 0.0823, 0.8753], ["O", 0.3278, 0.8902, 0.8472], ["O", 0.4898, 0.6462, 0.7164], ["O", 0.6231, 0.3102, 0.7598], ["Zr", 0.1677, 0.1663, 0.6931], ["Hf", 0.3203, 0.9689, 0.6937], ["O", 0.6672, 0.8623, 0.9615], ["Zr", 0.0289, 0.3095, 0.7539], ["Hf", 0.7181, 0.8522, 0.8696], ["Zr", 0.3156, 0.511, 0.6909], ["O", 0.9551, 0.9399, 0.7779], ["O", 0.1227, 0.2124, 0.7734], ["Hf", 0.1331, 0.7192, 0.7596], ["O", 0.7188, 0.6406, 0.7969], ["O", 0.6761, 0.3376, 0.6663], ["Hf", 0.9843, 0.7552, 0.7002], ["O", 0.3133, 0.6477, 0.6662], ["O", 0.1713, 0.5705, 0.8529], ["O", 0.6827, 0.8322, 0.6689], ["O", 0.3447, 0.2216, 0.7841], ["O", 0.1852, 0.2058, 0.8443], ["O", 0.3395, 0.7819, 0.7575], ["O", 0.8224, 0.672, 0.6678], ["Zr", 0.3068, 0.8256, 0.9389], ["O", 0.4954, 0.5181, 0.6672], ["O", 0.8543, 0.5015, 0.7979], ["Zr", 0.841, 0.3592, 0.6857], ["Zr", 0.0286, 0.3378, 0.9311], ["O", 0.3537, 0.2103, 0.9581], ["Hf", 0.264, 0.3286, 0.8088], ["Zr", 0.1543, 0.0454, 0.7657], ["O", 0.4209, 0.2909, 0.9048], ["Zr", 0.6308, 0.1179, 0.7491], ["O", 0.4584, 0.0707, 0.7264], ["O", 0.6713, 0.3342, 0.9558], ["O", 0.5068, 0.7702, 0.8611], ["O", 0.3738, 0.9948, 0.9087], ["O", 0.6114, 0.1841, 0.8966], ["O", 0.8954, 0.5477, 0.7087], ["Hf", 0.4012, 0.6435, 0.7566], ["O", 0.2245, 0.4863, 0.7329], ["O", 0.8187, 0.1631, 0.6677], ["O", 0.2305, 0.9236, 0.7799], ["O", 0.944, 0.709, 0.7517], ["Hf", 0.8449, 0.4978, 0.9323], ["O", 0.471, 0.0095, 0.9594], ["O", 0.6348, 0.0974, 0.8469], ["Zr", 0.8049, 0.9908, 0.935], ["O", 0.1737, 0.7849, 0.7168], ["O", 0.1271, 0.8377, 0.6665], ["O", 0.1948, 0.3305, 0.6662]]}, "structure_after_r2scan": {"lattice_angstrom": [[9.567, 5.524, 0.0], [-9.567, 5.524, 0.0], [0.0, 0.0, 44.817]], "sites_fractional": [["Ga", 0.0057, 0.4992, 0.6239], ["Ga", 0.1637, 0.8331, 0.6261], ["Ga", 0.0014, 0.0007, 0.6265], ["Ga", 0.1694, 0.3325, 0.6249], ["Ga", 0.3335, 0.6681, 0.6259], ["Ga", 0.3336, 0.1603, 0.627], ["Ga", 0.4998, 0.4995, 0.6254], ["Ga", 0.6684, 0.8314, 0.6269], ["Ga", 0.4977, 0.9955, 0.6267], ["Ga", 0.6674, 0.3327, 0.6261], ["Ga", 0.8353, 0.6655, 0.6259], ["Ga", 0.8327, 0.1651, 0.6253], ["N", 0.1686, 0.6698, 0.6113], ["N", 0.3321, 0.9968, 0.6114], ["N", 0.1695, 0.1648, 0.6119], ["N", 0.3342, 0.5005, 0.6112], ["N", 0.5034, 0.8319, 0.6122], ["N", 0.4986, 0.3307, 0.613], ["N", 0.6681, 0.6654, 0.6119], ["N", 0.8336, 0.9986, 0.6122], ["N", 0.6648, 0.1638, 0.6121], ["N", 0.8359, 0.4998, 0.6115], ["N", 0.998, 0.834, 0.6117], ["N", 0.0015, 0.3282, 0.6108], ["Ga", 0.1674, 0.6678, 0.568], ["Ga", 0.3332, 0.9996, 0.5683], ["Ga", 0.1672, 0.1662, 0.5684], ["Ga", 0.3335, 0.5003, 0.568], ["Ga", 0.5008, 0.8334, 0.5686], ["Ga", 0.4994, 0.3326, 0.5686], ["Ga", 0.6671, 0.667, 0.5683], ["Ga", 0.8334, 0.9997, 0.5684], ["Ga", 0.666, 0.1659, 0.5684], ["Ga", 0.8335, 0.5002, 0.5681], ["Ga", 0.9998, 0.8336, 0.5683], ["Ga", 0.0002, 0.3322, 0.5676], ["N", 0.0, 0.5, 0.5538], ["N", 0.1667, 0.8333, 0.5538], ["N", 0.0, 0.0, 0.5538], ["N", 0.1667, 0.3333, 0.5538], ["N", 0.3333, 0.6667, 0.5538], ["N", 0.3333, 0.1667, 0.5538], ["N", 0.5, 0.5, 0.5538], ["N", 0.6667, 0.8333, 0.5538], ["N", 0.5, 0.0, 0.5538], ["N", 0.6667, 0.3333, 0.5538], ["N", 0.8333, 0.6667, 0.5538], ["N", 0.8333, 0.1667, 0.5538], ["Ga", 0.0, 0.5, 0.5101], ["Ga", 0.1667, 0.8333, 0.5101], ["Ga", 0.0, 0.0, 0.5101], ["Ga", 0.1667, 0.3333, 0.5101], ["Ga", 0.3333, 0.6667, 0.5101], ["Ga", 0.3333, 0.1667, 0.5101], ["Ga", 0.5, 0.5, 0.5101], ["Ga", 0.6667, 0.8333, 0.5101], ["Ga", 0.5, 0.0, 0.5101], ["Ga", 0.6667, 0.3333, 0.5101], ["Ga", 0.8333, 0.6667, 0.5101], ["Ga", 0.8333, 0.1667, 0.5101], ["N", 0.1667, 0.6667, 0.4959], ["N", 0.3333, 1.0, 0.4959], ["N", 0.1667, 0.1667, 0.4959], ["N", 0.3333, 0.5, 0.4959], ["N", 0.5, 0.8333, 0.4959], ["N", 0.5, 0.3333, 0.4959], ["N", 0.6667, 0.6667, 0.4959], ["N", 0.8333, 1.0, 0.4959], ["N", 0.6667, 0.1667, 0.4959], ["N", 0.8333, 0.5, 0.4959], ["N", 0.0, 0.8333, 0.4959], ["N", 1.0, 0.3333, 0.4959], ["Ga", 0.1667, 0.6667, 0.4522], ["Ga", 0.3333, 1.0, 0.4522], ["Ga", 0.1667, 0.1667, 0.4522], ["Ga", 0.3333, 0.5, 0.4522], ["Ga", 0.5, 0.8333, 0.4522], ["Ga", 0.5, 0.3333, 0.4522], ["Ga", 0.6667, 0.6667, 0.4522], ["Ga", 0.8333, 1.0, 0.4522], ["Ga", 0.6667, 0.1667, 0.4522], ["Ga", 0.8333, 0.5, 0.4522], ["Ga", 0.0, 0.8333, 0.4522], ["Ga", 1.0, 0.3333, 0.4522], ["N", 0.0, 0.5, 0.4379], ["N", 0.1667, 0.8333, 0.4379], ["N", 0.0, 0.0, 0.4379], ["N", 0.1667, 0.3333, 0.4379], ["N", 0.3333, 0.6667, 0.4379], ["N", 0.3333, 0.1667, 0.4379], ["N", 0.5, 0.5, 0.4379], ["N", 0.6667, 0.8333, 0.4379], ["N", 0.5, 0.0, 0.4379], ["N", 0.6667, 0.3333, 0.4379], ["N", 0.8333, 0.6667, 0.4379], ["N", 0.8333, 0.1667, 0.4379], ["Ga", 0.0, 0.5, 0.3942], ["Ga", 0.1667, 0.8333, 0.3942], ["Ga", 0.0, 0.0, 0.3942], ["Ga", 0.1667, 0.3333, 0.3942], ["Ga", 0.3333, 0.6667, 0.3942], ["Ga", 0.3333, 0.1667, 0.3942], ["Ga", 0.5, 0.5, 0.3942], ["Ga", 0.6667, 0.8333, 0.3942], ["Ga", 0.5, 0.0, 0.3942], ["Ga", 0.6667, 0.3333, 0.3942], ["Ga", 0.8333, 0.6667, 0.3942], ["Ga", 0.8333, 0.1667, 0.3942], ["N", 0.1667, 0.6667, 0.38], ["N", 0.3333, 1.0, 0.38], ["N", 0.1667, 0.1667, 0.38], ["N", 0.3333, 0.5, 0.38], ["N", 0.5, 0.8333, 0.38], ["N", 0.5, 0.3333, 0.38], ["N", 0.6667, 0.6667, 0.38], ["N", 0.8333, 1.0, 0.38], ["N", 0.6667, 0.1667, 0.38], ["N", 0.8333, 0.5, 0.38], ["N", 0.0, 0.8333, 0.38], ["N", 1.0, 0.3333, 0.38], ["H", 0.3333, 1.0, 0.3572], ["H", 0.1667, 0.1667, 0.3572], ["H", 0.3333, 0.5, 0.3572], ["H", 0.5, 0.8333, 0.3572], ["H", 0.6667, 0.6667, 0.3572], ["H", 0.6667, 0.1667, 0.3572], ["H", 0.8333, 0.5, 0.3572], ["H", 0.0, 0.8333, 0.3572], ["H", 1.0, 0.3333, 0.3572], ["Ga", 0.002, 0.5007, 0.0009], ["Ga", 0.1651, 0.8387, 0.0009], ["Ga", 0.9964, 0.9995, 0.0], ["Ga", 0.1697, 0.3362, 0.0011], ["Ga", 0.3315, 0.6685, 0.9999], ["Ga", 0.3345, 0.1705, 0.9988], ["Ga", 0.5014, 0.5034, 0.0006], ["Ga", 0.663, 0.8347, 0.0015], ["Ga", 0.4965, 0.9982, 0.9994], ["Ga", 0.6646, 0.3325, 0.0002], ["Ga", 0.8372, 0.6705, 0.9979], ["Ga", 0.8362, 0.1688, 0.0008], ["N", 0.1641, 0.6702, 0.0144], ["N", 0.3332, 0.0045, 0.0143], ["N", 0.166, 0.1662, 0.0135], ["N", 0.3342, 0.504, 0.0148], ["N", 0.4959, 0.8343, 0.0151], ["N", 0.5008, 0.3349, 0.0145], ["N", 0.6709, 0.6696, 0.0135], ["N", 0.8333, 0.0019, 0.0152], ["N", 0.6661, 0.166, 0.0133], ["N", 0.8322, 0.5006, 0.0133], ["N", 0.9978, 0.8346, 0.0145], ["N", 0.0026, 0.3351, 0.015], ["Ga", 0.1665, 0.6673, 0.0578], ["Ga", 0.3335, 0.001, 0.0577], ["Ga", 0.1667, 0.1662, 0.0575], ["Ga", 0.3336, 0.501, 0.058], ["Ga", 0.4991, 0.8336, 0.0581], ["Ga", 0.4999, 0.3332, 0.0578], ["Ga", 0.6679, 0.6671, 0.0574], ["Ga", 0.8337, 0.0004, 0.0582], ["Ga", 0.6663, 0.1662, 0.0575], ["Ga", 0.8331, 0.5005, 0.0574], ["Ga", 0.9993, 0.8332, 0.0579], ["Ga", 0.0005, 0.3335, 0.0582], ["N", 0.0, 0.5, 0.0722], ["N", 0.1667, 0.8333, 0.0722], ["N", 0.0, 0.0, 0.0722], ["N", 0.1667, 0.3333, 0.0722], ["N", 0.3333, 0.6667, 0.0722], ["N", 0.3333, 0.1667, 0.0722], ["N", 0.5, 0.5, 0.0722], ["N", 0.6667, 0.8333, 0.0722], ["N", 0.5, 0.0, 0.0722], ["N", 0.6667, 0.3333, 0.0722], ["N", 0.8333, 0.6667, 0.0722], ["N", 0.8333, 0.1667, 0.0722], ["Ga", 0.0, 0.5, 0.1159], ["Ga", 0.1667, 0.8333, 0.1159], ["Ga", 0.0, 0.0, 0.1159], ["Ga", 0.1667, 0.3333, 0.1159], ["Ga", 0.3333, 0.6667, 0.1159], ["Ga", 0.3333, 0.1667, 0.1159], ["Ga", 0.5, 0.5, 0.1159], ["Ga", 0.6667, 0.8333, 0.1159], ["Ga", 0.5, 0.0, 0.1159], ["Ga", 0.6667, 0.3333, 0.1159], ["Ga", 0.8333, 0.6667, 0.1159], ["Ga", 0.8333, 0.1667, 0.1159], ["N", 0.1667, 0.6667, 0.1302], ["N", 0.3333, 1.0, 0.1302], ["N", 0.1667, 0.1667, 0.1302], ["N", 0.3333, 0.5, 0.1302], ["N", 0.5, 0.8333, 0.1302], ["N", 0.5, 0.3333, 0.1302], ["N", 0.6667, 0.6667, 0.1302], ["N", 0.8333, 1.0, 0.1302], ["N", 0.6667, 0.1667, 0.1302], ["N", 0.8333, 0.5, 0.1302], ["N", 0.0, 0.8333, 0.1302], ["N", 1.0, 0.3333, 0.1302], ["Ga", 0.1667, 0.6667, 0.1739], ["Ga", 0.3333, 1.0, 0.1739], ["Ga", 0.1667, 0.1667, 0.1739], ["Ga", 0.3333, 0.5, 0.1739], ["Ga", 0.5, 0.8333, 0.1739], ["Ga", 0.5, 0.3333, 0.1739], ["Ga", 0.6667, 0.6667, 0.1739], ["Ga", 0.8333, 1.0, 0.1739], ["Ga", 0.6667, 0.1667, 0.1739], ["Ga", 0.8333, 0.5, 0.1739], ["Ga", 0.0, 0.8333, 0.1739], ["Ga", 1.0, 0.3333, 0.1739], ["N", 0.0, 0.5, 0.1881], ["N", 0.1667, 0.8333, 0.1881], ["N", 0.0, 0.0, 0.1881], ["N", 0.1667, 0.3333, 0.1881], ["N", 0.3333, 0.6667, 0.1881], ["N", 0.3333, 0.1667, 0.1881], ["N", 0.5, 0.5, 0.1881], ["N", 0.6667, 0.8333, 0.1881], ["N", 0.5, 0.0, 0.1881], ["N", 0.6667, 0.3333, 0.1881], ["N", 0.8333, 0.6667, 0.1881], ["N", 0.8333, 0.1667, 0.1881], ["Ga", 0.0, 0.5, 0.2318], ["Ga", 0.1667, 0.8333, 0.2318], ["Ga", 0.0, 0.0, 0.2318], ["Ga", 0.1667, 0.3333, 0.2318], ["Ga", 0.3333, 0.6667, 0.2318], ["Ga", 0.3333, 0.1667, 0.2318], ["Ga", 0.5, 0.5, 0.2318], ["Ga", 0.6667, 0.8333, 0.2318], ["Ga", 0.5, 0.0, 0.2318], ["Ga", 0.6667, 0.3333, 0.2318], ["Ga", 0.8333, 0.6667, 0.2318], ["Ga", 0.8333, 0.1667, 0.2318], ["N", 0.1667, 0.6667, 0.2461], ["N", 0.3333, 1.0, 0.2461], ["N", 0.1667, 0.1667, 0.2461], ["N", 0.3333, 0.5, 0.2461], ["N", 0.5, 0.8333, 0.2461], ["N", 0.5, 0.3333, 0.2461], ["N", 0.6667, 0.6667, 0.2461], ["N", 0.8333, 1.0, 0.2461], ["N", 0.6667, 0.1667, 0.2461], ["N", 0.8333, 0.5, 0.2461], ["N", 0.0, 0.8333, 0.2461], ["N", 1.0, 0.3333, 0.2461], ["H", 0.3333, 1.0, 0.2688], ["H", 0.1667, 0.1667, 0.2688], ["H", 0.3333, 0.5, 0.2688], ["H", 0.5, 0.8333, 0.2688], ["H", 0.6667, 0.6667, 0.2688], ["H", 0.6667, 0.1667, 0.2688], ["H", 0.8333, 0.5, 0.2688], ["H", 0.0, 0.8333, 0.2688], ["H", 1.0, 0.3333, 0.2688], ["O", 0.4914, 0.4986, 0.9605], ["Zr", 0.4946, 0.3692, 0.7507], ["Zr", 0.7951, 0.0932, 0.8186], ["O", 0.9885, 0.4732, 0.9598], ["Zr", 0.0407, 0.48, 0.8147], ["O", 0.1666, 0.014, 0.7217], ["Hf", 0.0214, 0.868, 0.9278], ["O", 0.4198, 0.7047, 0.8032], ["O", 0.0089, 0.0289, 0.6679], ["O", 0.1951, 0.3665, 0.9005], ["O", 0.7243, 0.8826, 0.822], ["O", 0.3589, 0.3214, 0.7175], ["O", 0.91, 0.3962, 0.9067], ["Hf", 0.6697, 0.6602, 0.6928], ["Zr", 0.7845, 0.3192, 0.8687], ["O", 0.8449, 0.8481, 0.9073], ["O", 0.0185, 0.1819, 0.7165], ["O", 0.8383, 0.3044, 0.7308], ["Hf", 0.3532, 0.3715, 0.9338], ["O", 0.171, 0.4254, 0.7954], ["O", 0.3364, 0.7414, 0.8956], ["Zr", 0.3909, 0.8733, 0.8024], ["O", 0.0967, 0.7466, 0.9068], ["Hf", 0.4936, 0.1663, 0.9313], ["O", 0.9135, 0.291, 0.8391], ["O", 0.9531, 0.5324, 0.8543], ["O", 0.7152, 0.0125, 0.7265], ["O", 0.864, 0.1721, 0.9598], ["O", 0.6259, 0.7644, 0.7681], ["Zr", 0.5155, 0.9683, 0.8787], ["O", 0.8756, 0.2051, 0.7806], ["O", 0.9411, 0.1576, 0.9079], ["Zr", 0.5659, 0.4536, 0.8767], ["O", 0.1633, 0.6947, 0.807], ["O", 0.468, 0.5352, 0.9021], ["O", 0.4305, 0.489, 0.8406], ["O", 0.0386, 0.5077, 0.7614], ["O", 0.3154, 0.1266, 0.6688], ["O", 0.6814, 0.5526, 0.7342], ["Hf", 0.3561, 0.5878, 0.8744], ["O", 0.4524, 0.4946, 0.7789], ["O", 0.0182, 0.4727, 0.6634], ["Hf", 0.8355, 0.4807, 0.7519], ["O", 0.9071, 0.0458, 0.8547], ["O", 0.0146, 0.7832, 0.8459], ["O", 0.6656, 0.9393, 0.8994], ["O", 0.3095, 0.6835, 0.96], ["O", 0.7026, 0.66, 0.8554], ["O", 0.7337, 0.4936, 0.9004], ["Zr", 0.8348, 0.0166, 0.694], ["O", 0.59, 0.0246, 0.7899], ["Zr", 0.8411, 0.61, 0.8326], ["Zr", 0.1471, 0.7273, 0.8624], ["Zr", 0.8123, 0.781, 0.7616], ["O", 0.1275, 0.0402, 0.9028], ["Zr", 0.5804, 0.6779, 0.8153], ["O", 0.9684, 0.9727, 0.9589], ["O", 0.6729, 0.3966, 0.8466], ["O", 0.1629, 0.8643, 0.9595], ["O", 0.4599, 0.9669, 0.6662], ["O", 0.8495, 0.8281, 0.7149], ["O", 0.1807, 0.3411, 0.9595], ["O", 0.8721, 0.6686, 0.9562], ["Hf", 0.087, 0.162, 0.8785], ["O", 0.3534, 0.8906, 0.8461], ["O", 0.5057, 0.6527, 0.716], ["O", 0.6417, 0.3144, 0.7593], ["Zr", 0.1824, 0.1713, 0.6932], ["Hf", 0.3334, 0.9727, 0.6942], ["O", 0.6564, 0.8601, 0.9621], ["Zr", 0.048, 0.3158, 0.753], ["Hf", 0.7472, 0.8586, 0.8695], ["Zr", 0.3313, 0.5149, 0.6905], ["O", 0.9741, 0.9456, 0.778], ["O", 0.1448, 0.2189, 0.7713], ["Hf", 0.1496, 0.7234, 0.7604], ["O", 0.7431, 0.6478, 0.7973], ["O", 0.687, 0.3389, 0.6666], ["Hf", 0.9971, 0.7549, 0.7003], ["O", 0.3246, 0.6506, 0.6662], ["O", 0.19, 0.5613, 0.8516], ["O", 0.6963, 0.8357, 0.6688], ["O", 0.3652, 0.226, 0.7827], ["O", 0.1994, 0.2217, 0.8412], ["O", 0.3542, 0.7818, 0.7574], ["O", 0.8346, 0.6731, 0.6677], ["Zr", 0.2913, 0.815, 0.935], ["O", 0.5103, 0.5243, 0.6669], ["O", 0.8714, 0.5011, 0.7982], ["Zr", 0.8517, 0.3591, 0.6858], ["Zr", 0.0213, 0.3304, 0.9325], ["O", 0.3557, 0.2017, 0.9574], ["Hf", 0.2866, 0.3372, 0.8064], ["Zr", 0.1734, 0.049, 0.7664], ["O", 0.4418, 0.2884, 0.9039], ["Zr", 0.6483, 0.1226, 0.7493], ["O", 0.4751, 0.0738, 0.7268], ["O", 0.6674, 0.3285, 0.9572], ["O", 0.5296, 0.7596, 0.8585], ["O", 0.3802, 0.9914, 0.9059], ["O", 0.6322, 0.1822, 0.8989], ["O", 0.9088, 0.5484, 0.7087], ["Hf", 0.4193, 0.6453, 0.7566], ["O", 0.2416, 0.4898, 0.7324], ["O", 0.8276, 0.1633, 0.6675], ["O", 0.2499, 0.9258, 0.7804], ["O", 0.9604, 0.7115, 0.7517], ["Hf", 0.8324, 0.4882, 0.9366], ["O", 0.4653, 0.0001, 0.9585], ["O", 0.6588, 0.1011, 0.8479], ["Zr", 0.8022, 0.9833, 0.936], ["O", 0.1876, 0.7895, 0.7174], ["O", 0.1393, 0.8397, 0.6668], ["O", 0.2081, 0.3345, 0.666]]}, "definitions": "The barrier for holes is the channel's valence edge less the insulator's, and that for electrons is the insulator's conduction edge less the channel's. By our own rule, the glass's valence edge passes over one filled level for every 20 anions, which in oxides usually puts it 0.2 to 0.7 eV under the highest, and with nitrogen can put it further. Its conduction edge passes over up to as many empty levels that are spread over fewer than ten atoms.", "run_times": ["r²SCAN and HSE06 on the channel's crystal (4 atoms): 11 s on 16 vCPUs (Intel Xeon).", "melt, quench and vibrations of the glass with PET-MAD, 6 runs (99 atoms): 1,718 to 1,877 s each on 4 vCPUs (AMD EPYC).", "r²SCAN relaxation of the glass in the DFT code, 6 runs (99 atoms): 141 to 843 s each on 16 vCPUs (AMD EPYC, Intel Xeon).", "levels of the glass in the DFT code, once with HSE06 and twice with dielectric-dependent PBE0, 6 runs (99 atoms): 269 to 452 s each on 16 vCPUs (AMD EPYC).", "melt and quench of the insulator on the channel with PET-MAD, 10 runs (282 atoms): 961 to 1,487 s each on 16 vCPUs (AMD EPYC).", "r²SCAN relaxation of the stack in the DFT code, 10 runs (372 atoms): 324 to 933 s each on 16 vCPUs (Intel Xeon)."]}